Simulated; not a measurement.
{"formula": "CsO2", "space_group": "C2/m", "property": "relaxed structure and ground state", "method": {"name": "HSEsol", "program": "dft", "in_general": "The crystal is relaxed with density functional theory in a plane-wave PAW code, using HSEsol, a hybrid of PBEsol with a quarter of exact exchange at short range, with spin. DFT starts from a learned potential's guess (PET-MAD or PET-OMat) where that lies near the starting structure, and from the starting structure too where the guess goes far. A few collinear magnetic orders are tried wherever a moment survives, and the relaxation keeps the starting symmetry unless such an order lowers it. All this is at 0 K, for perfectly ordered crystals, without zero-point energy, spin–orbit coupling, a Hubbard U or long-range dispersion forces. Here r²SCAN relaxes each crystal first and searches its magnetic orders. HSEsol then relaxes it again on a coarser k-mesh, and its energy is corrected to the usual mesh by the change that r²SCAN shows between the two. In HSE06, where we tested it, that leaves an error of about 2 meV per atom in an insulator, and up to 20 in a metal. Where both functionals give a crystal no moments and a gap of over 0.15 eV, and r²SCAN shows that the coarser mesh displaces its structure, that is corrected in the same way.", "caveats": ["HSEsol keeps HSE06's screening length, which HSE06's authors chose partly by its agreement with 13 solids' measured band gaps, and this crystal may have been among them."]}, "values": {"volume_Å3_per_atom": 22.79, "density_g_per_cm3": 4.0, "formation_energy_eV_per_atom": -0.874, "band_gap_eV": 2.09, "least_direct_gap_eV": 2.39, "magnetic_order": "antiferromagnetic", "net_spin_moment_μB_per_formula_unit": 0.0, "largest_atomic_spin_moment_μB": 0.3}, "structure": {"cell": {"a": 8.579, "b": 4.11, "c": 4.558, "beta": 121.7}, "sites": [["Cs", "2a", 0, 0, 0], ["O", "4i", 0.4106, 0, 0.4117]], "relaxed_in": "HSEsol", "starting_structure": "a calculated one from the Materials Project", "before_relaxation": {"space_group": "I4/mmm", "cell": {"a": 4.366, "c": 7.254}, "sites": [["Cs", "2a", 0, 0, 0], ["O", "4e", 0, 0, 0.4077]]}}, "notes_on_the_results": {"notes": ["Relaxed CsO₂: space group C2/m, which is within 0.1 Å of space group Immm, 3 atoms in the primitive cell, 22.79 Å³ per atom, 4.00 g/cm³", "The crystal began in space group I4/mmm with 3 atoms in the primitive cell, and lost some of that symmetry.", "Neighbours: Cs has 10 O (2 at 3.00 and 8 at 3.14 Å). O has 1 O at 1.30 Å and 5 Cs (1 at 3.00 and 4 at 3.14 Å).", "Formation energy: −0.874 eV per atom, from bcc Cs (space group Im-3m) and O₂ molecules.", "Magnetism: antiferromagnetic, with no net moment. Spins are parallel out to 3.85 Å, and opposed in all of the O–O pairs at 3.88 Å and in none at 4.11 Å. The moments within atomic spheres, whose radii are about 0.4 of each atom's shortest bond and so grow with it, are O ±0.30 μB. r²SCAN searched the magnetic orders from six collinear starts, and its best with opposed spins was then relaxed in HSEsol, as were parallel spins. In HSEsol it lies 213 meV per O below them, give or take 30 on these k-meshes. Only one of the two has a gap, so they may differ in the state of their orbitals and not just in the coupling of their spins. r²SCAN ranked the orders without a gap, which changes the couplings, so an order that wasn't tried in HSEsol may lie lower. So that difference isn't given as the energy between orders. In r²SCAN itself, the best order with opposed spins lies 9.6 meV per O above parallel spins.", "r²SCAN had relaxed the crystal to 23.13 Å³ per atom.", "Band gap (HSEsol): 2.09 eV, indirect. The least direct gap is 2.39 eV. That is in the zone of the magnetic cell, which is twice as large as the crystal's primitive cell and folds its bands. On this structure r²SCAN's gap is 0.48 eV, and its least direct gap is 0.76 eV."]}, "run_times": {"this_calculation": ["r²SCAN single point, 11 runs: from 3 s (3 atoms, 245 k-points, light settings) to 49 s (3 atoms, 3,456 k-points, spin-polarised) on 4 vCPUs (Intel Xeon), summing to 2.3 min.", "r²SCAN single point, 3 runs (spin-polarised): from 13 s (6 atoms, 720 k-points) to 32 s (6 atoms, 1,728 k-points) on 16 vCPUs (AMD EPYC), summing to 60 s.", "r²SCAN relaxation (3 atoms, 600 k-points, spin-polarised, 5 steps): 45 s on 4 vCPUs (Intel Xeon).", "r²SCAN relaxation, 4 runs (spin-polarised): from 9 s (6 atoms, 288 k-points, 2 steps) to 26 s (6 atoms, 288 k-points, 10 steps) on 16 vCPUs (AMD EPYC), summing to 61 s.", "HSEsol single point, 2 runs (spin-polarised): 65 s (3 atoms, 8×8×8 k-mesh) and 5.0 min (6 atoms, 256 k-points) on 16 vCPUs (AMD EPYC).", "HSEsol relaxation, 3 runs (spin-polarised): from 2.2 min (3 atoms, 8×8×8 k-mesh, 5 steps) to 19 min (6 atoms, 256 k-points, 10 steps) on 16 vCPUs (AMD EPYC), summing to 24 min.", "r²SCAN single point with band energies, 3 runs (6 atoms, 720 k-points, spin-polarised): from 13 s (bands at 35 k-points) to 30 s (bands at 273 k-points) on 16 vCPUs, summing to 68 s.", "HSEsol single point with band energies (6 atoms, 64 k-points, bands at 2 k-points, spin-polarised): 42 s on 16 vCPUs (AMD EPYC).", "Together these used 9.3 vCPU-hours."]}}